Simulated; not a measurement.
{"formula": "FeNi3Pt2", "space_group": "Fmmm", "property": "plasma frequency and Fermi velocity", "method": {"name": "r²SCAN", "program": "The DFT code and BoltzTraP2 26.3.1", "known_error": "In our tests on 28 metals, its plasma frequencies missed the measured ones by 13% in the median and were mostly too high, most of all in the magnets Fe and FeSn, at 1.7 and 2.6 times the measured."}, "notes": ["BoltzTraP2 interpolated the bands from 4394 irreducible k-points. The sums over the Fermi surface are at 300 K, without spin–orbit coupling. The plasma frequency is Drude's, unscreened. All electrons are taken to have one mean free path λ, which isn't calculated. Correlations that make electrons heavier are left out.", "These are the figures of the magnetic order that is given, and can change much with that order.", "The remaining notes are on the crystal's structure and ground state.", "r²SCAN puts the magnetic metals Cr, Fe and Co too low in energy beside many of their compounds, so one that has been made can seem unstable, most of all where that element is among its competing phases.", "r²SCAN can give a metal moments that are too large, or that the real one lacks, and can choose the wrong order."], "values": {"plasma_frequency_eV": 4.62, "rms_fermi_velocity_1e5_m_per_s": 3.33, "resistivity_times_mean_free_path_1e-16_ohm_m2": 11.6, "lowest_plasma_frequency_eV": 3.92, "highest_plasma_frequency_eV": 5.71, "resistivity_times_mean_free_path_along_best_axis_1e-16_ohm_m2": 7.4, "resistivity_times_mean_free_path_along_worst_axis_1e-16_ohm_m2": 16.8, "spin_polarisation_of_current_percent": 66}, "structure": {"cell": {"a": 5.237, "b": 8.191, "c": 14.106}, "sites": [["Fe", "8i", 0, 0, 0.166], ["Ni", "8i", 0, 0, 0.3329], ["Ni", "16m", 0, 0.2478, 0.4168], ["Pt", "8f", 0.25, 0.25, 0.25], ["Pt", "8g", 0.2497, 0, 0]], "relaxed_in": "r²SCAN", "starting_structure": "a calculated one from the Alexandria database"}, "ground_state": {"method": "r²SCAN", "program": "dft", "energy_above_hull_meV_per_atom": 124, "magnetic_order": "ferromagnetic"}, "notes_on_the_results": {"notes": ["The plasma frequency is 5.71 eV along a, 4.00 along b and 3.92 along c, with a root mean square of 4.62.", "The resistivity times λ is 7.40 × 10⁻¹⁶ Ω m² along a, 15.6 along b and 16.8 along c, with a harmonic mean of 11.6.", "The mean plasma frequency is 4.21 eV for the majority spin and 1.90 eV for the minority spin, which add in squares. In these sums the two spins have 0.14 and 0.79 states per eV and atom, with root-mean-square velocities of 7.95 and 1.48 × 10⁵ m/s. With one relaxation time, the current's spin polarisation is 66%, in favour of the majority spin."]}, "run_times": {"this_property": ["r²SCAN single point with band energies, 27 runs (12 atoms, 600 k-points, spin-polarised): from 14 s (bands at 97 k-points) to 1.7 min (bands at 320 k-points) on 16 vCPUs, summing to 30 min.", "BoltzTraP2, band interpolation and Boltzmann transport, 4 runs (12 atoms, 23 bands): from 31 s (254 irreducible k-points) to 46 s (1,594 irreducible k-points) on 4 vCPUs (Intel Xeon), summing to 2.4 min.", "BoltzTraP2, band interpolation and Boltzmann transport (12 atoms, 23 bands, 4,394 irreducible k-points): 93 s on 32 vCPUs (Intel Xeon).", "Together these used 8.9 vCPU-hours."]}}